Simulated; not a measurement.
{"material": "amorphous Ti₀.₆Ba₀.₄O₁.₆ on GaN", "family": "amorphous insulators on GaN and silicon carbide", "design": {"channel": "GaN", "host": "Ti", "guest": "Ba", "share": 0.4, "nitrogen": 0}, "what": "one periodic stack of amorphous Ti₀.₆Ba₀.₄O₁.₆ and GaN(0001), with two interfaces", "formula": "Ba16Ga120Ti24H18N120O73", "method": "Quenched from the melt with the learned potential PET-MAD, and partly relaxed in r²SCAN with the channel's inner planes held. The barriers use this stack's line-up, HSE06 edges for the channel, and dielectric-dependent PBE0 edges for the vibrating glass. The channel is two mirrored halves, whose backs are capped with hydrogen and face each other across a gap.", "check_against_measurements": {"summary": "Barriers for holes were compared with 18 photoemission values from three groups, mostly of simple oxides on GaN. A change of insulator within one group's values was 0.63 eV off, against 1.03 eV for predicting no change, but among the metal oxides alone it was hardly better than predicting no change. Barriers for electrons failed the same check (1.6 eV off, no better than no change), and oxynitrides, the interface's own dipole and the other properties are unchecked.", "properties": {"barrier for holes": {"bar": "missed, with an error in a change of 0.63 eV, where 0.5 was allowed and predicting no change gives 1.03", "least_change_taken_as_resolved": "0.65 eV"}}, "failed": {"barrier for electrons": "an error in a change of 1.63 eV, against a bar of 0.50 and 1.60 for predicting no change"}}, "known_limit": "Against 12 measured cases on GaN and SiC, ten of this method's conduction edges were within about 0.8 eV, as often high as low. MgO's was about 3 eV too low, and that of an oxide of Al and Ti 1.5 eV too high. So a change in the barrier for electrons between insulators was no better than predicting none.", "caveats": ["By our own rule, a cell is partly crystallised if its cations' strongest Bragg peak is over half a perfect crystal's. Glassy ones have 0.15 to 0.4 of it, and some lie between.", "The hybrid's gaps of these glasses can miss those of real films by about 2 eV either way. Silica's is 9.9 eV against a measured 8.9 (Afanas'ev and Stesmans, 2000), and MgO's barriers on GaN are 2.3 eV for holes and 0.1 for electrons, against a measured 1.2 and 2.8 (Supardan and colleagues, 2019)."], "against_photoemission": "This very pair wasn't compared. In the check's TiO₂ on GaN, the insulator's conduction edge over the channel's valence edge is 0.53 eV above one group's measured value, and the barrier for holes is 0.34 eV above one group's measured value. This design may miss by another amount.", "quench_ps": 13.8, "partly_crystallised": false, "strongest_bragg_peak_of_the_cations": 0.191, "barriers_ev": {"electrons": 1.615, "holes": 0.941}, "r2scan_gap_at_one_k_point_ev": 2.425, "largest_force_left_ev_angstrom": 0.223, "structure_from_learned_potential": {"lattice_angstrom": [[9.567, 5.524, 0.0], [-9.567, 5.524, 0.0], [0.0, 0.0, 49.92]], "sites_fractional": [["Ga", 0.0001, 0.5032, 0.5595], ["Ga", 0.1689, 0.8388, 0.5606], ["Ga", 0.003, 0.0035, 0.5606], ["Ga", 0.1691, 0.3423, 0.563], ["Ga", 0.3341, 0.6724, 0.5607], ["Ga", 0.3327, 0.17, 0.5621], ["Ga", 0.4946, 0.5031, 0.5633], ["Ga", 0.6683, 0.8393, 0.5639], ["Ga", 0.4994, 0.0014, 0.561], ["Ga", 0.667, 0.3375, 0.5602], ["Ga", 0.8356, 0.6745, 0.5639], ["Ga", 0.8349, 0.1691, 0.5619], ["N", 0.1663, 0.6698, 0.5485], ["N", 0.3342, 0.0043, 0.5484], ["N", 0.1693, 0.1746, 0.5495], ["N", 0.3329, 0.5061, 0.5486], ["N", 0.5019, 0.8371, 0.5488], ["N", 0.5006, 0.3386, 0.5495], ["N", 0.6665, 0.6702, 0.551], ["N", 0.8346, 0.0033, 0.5495], ["N", 0.668, 0.1699, 0.549], ["N", 0.8326, 0.5059, 0.5496], ["N", 0.0001, 0.8347, 0.5483], ["N", 0.0002, 0.336, 0.5488], ["Ga", 0.1672, 0.6673, 0.5095], ["Ga", 0.3335, 0.0007, 0.5097], ["Ga", 0.1674, 0.1682, 0.5103], ["Ga", 0.3333, 0.5004, 0.51], ["Ga", 0.5008, 0.8337, 0.5099], ["Ga", 0.4996, 0.3342, 0.5102], ["Ga", 0.6666, 0.6672, 0.5112], ["Ga", 0.8329, 0.9999, 0.5102], ["Ga", 0.667, 0.1668, 0.5098], ["Ga", 0.8331, 0.5015, 0.5099], ["Ga", 0.9995, 0.8328, 0.5098], ["Ga", 0.0005, 0.3331, 0.5099], ["N", 0.0, 0.5, 0.4972], ["N", 0.1667, 0.8333, 0.4972], ["N", 0.0, 0.0, 0.4972], ["N", 0.1667, 0.3333, 0.4972], ["N", 0.3333, 0.6667, 0.4972], ["N", 0.3333, 0.1667, 0.4972], ["N", 0.5, 0.5, 0.4972], ["N", 0.6667, 0.8333, 0.4972], ["N", 0.5, 0.0, 0.4972], ["N", 0.6667, 0.3333, 0.4972], ["N", 0.8333, 0.6667, 0.4972], ["N", 0.8333, 0.1667, 0.4972], ["Ga", 0.0, 0.5, 0.458], ["Ga", 0.1667, 0.8333, 0.458], ["Ga", 0.0, 0.0, 0.458], ["Ga", 0.1667, 0.3333, 0.458], ["Ga", 0.3333, 0.6667, 0.458], ["Ga", 0.3333, 0.1667, 0.458], ["Ga", 0.5, 0.5, 0.458], ["Ga", 0.6667, 0.8333, 0.458], ["Ga", 0.5, 0.0, 0.458], ["Ga", 0.6667, 0.3333, 0.458], ["Ga", 0.8333, 0.6667, 0.458], ["Ga", 0.8333, 0.1667, 0.458], ["N", 0.1667, 0.6667, 0.4452], ["N", 0.3333, 1.0, 0.4452], ["N", 0.1667, 0.1667, 0.4452], ["N", 0.3333, 0.5, 0.4452], ["N", 0.5, 0.8333, 0.4452], ["N", 0.5, 0.3333, 0.4452], ["N", 0.6667, 0.6667, 0.4452], ["N", 0.8333, 1.0, 0.4452], ["N", 0.6667, 0.1667, 0.4452], ["N", 0.8333, 0.5, 0.4452], ["N", 0.0, 0.8333, 0.4452], ["N", 1.0, 0.3333, 0.4452], ["Ga", 0.1667, 0.6667, 0.406], ["Ga", 0.3333, 1.0, 0.406], ["Ga", 0.1667, 0.1667, 0.406], ["Ga", 0.3333, 0.5, 0.406], ["Ga", 0.5, 0.8333, 0.406], ["Ga", 0.5, 0.3333, 0.406], ["Ga", 0.6667, 0.6667, 0.406], ["Ga", 0.8333, 1.0, 0.406], ["Ga", 0.6667, 0.1667, 0.406], ["Ga", 0.8333, 0.5, 0.406], ["Ga", 0.0, 0.8333, 0.406], ["Ga", 1.0, 0.3333, 0.406], ["N", 0.0, 0.5, 0.3931], ["N", 0.1667, 0.8333, 0.3931], ["N", 0.0, 0.0, 0.3931], ["N", 0.1667, 0.3333, 0.3931], ["N", 0.3333, 0.6667, 0.3931], ["N", 0.3333, 0.1667, 0.3931], ["N", 0.5, 0.5, 0.3931], ["N", 0.6667, 0.8333, 0.3931], ["N", 0.5, 0.0, 0.3931], ["N", 0.6667, 0.3333, 0.3931], ["N", 0.8333, 0.6667, 0.3931], ["N", 0.8333, 0.1667, 0.3931], ["Ga", 0.0, 0.5, 0.3539], ["Ga", 0.1667, 0.8333, 0.3539], ["Ga", 0.0, 0.0, 0.3539], ["Ga", 0.1667, 0.3333, 0.3539], ["Ga", 0.3333, 0.6667, 0.3539], ["Ga", 0.3333, 0.1667, 0.3539], ["Ga", 0.5, 0.5, 0.3539], ["Ga", 0.6667, 0.8333, 0.3539], ["Ga", 0.5, 0.0, 0.3539], ["Ga", 0.6667, 0.3333, 0.3539], ["Ga", 0.8333, 0.6667, 0.3539], ["Ga", 0.8333, 0.1667, 0.3539], ["N", 0.1667, 0.6667, 0.3411], ["N", 0.3333, 1.0, 0.3411], ["N", 0.1667, 0.1667, 0.3411], ["N", 0.3333, 0.5, 0.3411], ["N", 0.5, 0.8333, 0.3411], ["N", 0.5, 0.3333, 0.3411], ["N", 0.6667, 0.6667, 0.3411], ["N", 0.8333, 1.0, 0.3411], ["N", 0.6667, 0.1667, 0.3411], ["N", 0.8333, 0.5, 0.3411], ["N", 0.0, 0.8333, 0.3411], ["N", 1.0, 0.3333, 0.3411], ["H", 0.3333, 1.0, 0.3207], ["H", 0.1667, 0.1667, 0.3207], ["H", 0.3333, 0.5, 0.3207], ["H", 0.5, 0.8333, 0.3207], ["H", 0.6667, 0.6667, 0.3207], ["H", 0.6667, 0.1667, 0.3207], ["H", 0.8333, 0.5, 0.3207], ["H", 0.0, 0.8333, 0.3207], ["H", 1.0, 0.3333, 0.3207], ["Ga", 0.9986, 0.5039, 0.9982], ["Ga", 0.1726, 0.8336, 0.003], ["Ga", 0.9868, 0.9835, 0.0022], ["Ga", 0.1621, 0.3264, 0.9972], ["Ga", 0.3382, 0.661, 0.9995], ["Ga", 0.3327, 0.1644, 0.0013], ["Ga", 0.5101, 0.5001, 0.9986], ["Ga", 0.6869, 0.8355, 0.0011], ["Ga", 0.4984, 0.9959, 0.0006], ["Ga", 0.6637, 0.3316, 0.9996], ["Ga", 0.8313, 0.6831, 0.0015], ["Ga", 0.8324, 0.1669, 0.0014], ["N", 0.1708, 0.6639, 0.0128], ["N", 0.3367, 0.9994, 0.0143], ["N", 0.1591, 0.1573, 0.0118], ["N", 0.3346, 0.4919, 0.0111], ["N", 0.5089, 0.8312, 0.0108], ["N", 0.4995, 0.3307, 0.013], ["N", 0.6627, 0.6647, 0.0155], ["N", 0.8362, 0.0071, 0.0153], ["N", 0.6647, 0.1659, 0.0133], ["N", 0.8309, 0.5066, 0.0106], ["N", 0.0074, 0.8306, 0.0149], ["N", 0.9992, 0.3372, 0.0115], ["Ga", 0.167, 0.6654, 0.0519], ["Ga", 0.3342, 0.0005, 0.0528], ["Ga", 0.1656, 0.166, 0.0515], ["Ga", 0.3338, 0.4984, 0.0509], ["Ga", 0.5013, 0.8328, 0.0513], ["Ga", 0.5005, 0.3337, 0.0519], ["Ga", 0.6654, 0.6658, 0.0533], ["Ga", 0.8333, 0.0009, 0.0534], ["Ga", 0.6663, 0.1667, 0.0521], ["Ga", 0.8332, 0.5009, 0.0511], ["Ga", 0.0009, 0.833, 0.0534], ["Ga", 0.0007, 0.3344, 0.0512], ["N", 0.0, 0.5, 0.0648], ["N", 0.1667, 0.8333, 0.0648], ["N", 0.0, 0.0, 0.0648], ["N", 0.1667, 0.3333, 0.0648], ["N", 0.3333, 0.6667, 0.0648], ["N", 0.3333, 0.1667, 0.0648], ["N", 0.5, 0.5, 0.0648], ["N", 0.6667, 0.8333, 0.0648], ["N", 0.5, 0.0, 0.0648], ["N", 0.6667, 0.3333, 0.0648], ["N", 0.8333, 0.6667, 0.0648], ["N", 0.8333, 0.1667, 0.0648], ["Ga", 0.0, 0.5, 0.1041], ["Ga", 0.1667, 0.8333, 0.1041], ["Ga", 0.0, 0.0, 0.1041], ["Ga", 0.1667, 0.3333, 0.1041], ["Ga", 0.3333, 0.6667, 0.1041], ["Ga", 0.3333, 0.1667, 0.1041], ["Ga", 0.5, 0.5, 0.1041], ["Ga", 0.6667, 0.8333, 0.1041], ["Ga", 0.5, 0.0, 0.1041], ["Ga", 0.6667, 0.3333, 0.1041], ["Ga", 0.8333, 0.6667, 0.1041], ["Ga", 0.8333, 0.1667, 0.1041], ["N", 0.1667, 0.6667, 0.1169], ["N", 0.3333, 1.0, 0.1169], ["N", 0.1667, 0.1667, 0.1169], ["N", 0.3333, 0.5, 0.1169], ["N", 0.5, 0.8333, 0.1169], ["N", 0.5, 0.3333, 0.1169], ["N", 0.6667, 0.6667, 0.1169], ["N", 0.8333, 1.0, 0.1169], ["N", 0.6667, 0.1667, 0.1169], ["N", 0.8333, 0.5, 0.1169], ["N", 0.0, 0.8333, 0.1169], ["N", 1.0, 0.3333, 0.1169], ["Ga", 0.1667, 0.6667, 0.1561], ["Ga", 0.3333, 1.0, 0.1561], ["Ga", 0.1667, 0.1667, 0.1561], ["Ga", 0.3333, 0.5, 0.1561], ["Ga", 0.5, 0.8333, 0.1561], ["Ga", 0.5, 0.3333, 0.1561], ["Ga", 0.6667, 0.6667, 0.1561], ["Ga", 0.8333, 1.0, 0.1561], ["Ga", 0.6667, 0.1667, 0.1561], ["Ga", 0.8333, 0.5, 0.1561], ["Ga", 0.0, 0.8333, 0.1561], ["Ga", 1.0, 0.3333, 0.1561], ["N", 0.0, 0.5, 0.1689], ["N", 0.1667, 0.8333, 0.1689], ["N", 0.0, 0.0, 0.1689], ["N", 0.1667, 0.3333, 0.1689], ["N", 0.3333, 0.6667, 0.1689], ["N", 0.3333, 0.1667, 0.1689], ["N", 0.5, 0.5, 0.1689], ["N", 0.6667, 0.8333, 0.1689], ["N", 0.5, 0.0, 0.1689], ["N", 0.6667, 0.3333, 0.1689], ["N", 0.8333, 0.6667, 0.1689], ["N", 0.8333, 0.1667, 0.1689], ["Ga", 0.0, 0.5, 0.2081], ["Ga", 0.1667, 0.8333, 0.2081], ["Ga", 0.0, 0.0, 0.2081], ["Ga", 0.1667, 0.3333, 0.2081], ["Ga", 0.3333, 0.6667, 0.2081], ["Ga", 0.3333, 0.1667, 0.2081], ["Ga", 0.5, 0.5, 0.2081], ["Ga", 0.6667, 0.8333, 0.2081], ["Ga", 0.5, 0.0, 0.2081], ["Ga", 0.6667, 0.3333, 0.2081], ["Ga", 0.8333, 0.6667, 0.2081], ["Ga", 0.8333, 0.1667, 0.2081], ["N", 0.1667, 0.6667, 0.2209], ["N", 0.3333, 1.0, 0.2209], ["N", 0.1667, 0.1667, 0.2209], ["N", 0.3333, 0.5, 0.2209], ["N", 0.5, 0.8333, 0.2209], ["N", 0.5, 0.3333, 0.2209], ["N", 0.6667, 0.6667, 0.2209], ["N", 0.8333, 1.0, 0.2209], ["N", 0.6667, 0.1667, 0.2209], ["N", 0.8333, 0.5, 0.2209], ["N", 0.0, 0.8333, 0.2209], ["N", 1.0, 0.3333, 0.2209], ["H", 0.3333, 1.0, 0.2414], ["H", 0.1667, 0.1667, 0.2414], ["H", 0.3333, 0.5, 0.2414], ["H", 0.5, 0.8333, 0.2414], ["H", 0.6667, 0.6667, 0.2414], ["H", 0.6667, 0.1667, 0.2414], ["H", 0.8333, 0.5, 0.2414], ["H", 0.0, 0.8333, 0.2414], ["H", 1.0, 0.3333, 0.2414], ["O", 0.209, 0.0562, 0.7548], ["O", 0.5516, 0.6175, 0.7584], ["O", 0.547, 0.1572, 0.8635], ["O", 0.4796, 0.6686, 0.6371], ["O", 0.3314, 0.5614, 0.8878], ["O", 0.163, 0.0323, 0.9243], ["Ti", 0.5031, 0.1658, 0.6124], ["Ba", 0.3658, 0.4617, 0.9342], ["O", 0.3565, 0.169, 0.5987], ["Ti", 0.4986, 0.8241, 0.6184], ["O", 0.7037, 0.1534, 0.7832], ["O", 0.2048, 0.7296, 0.9168], ["Ba", 0.9842, 0.1221, 0.9314], ["O", 0.5068, 0.1969, 0.6465], ["O", 0.5786, 0.5277, 0.9647], ["O", 0.4397, 0.9551, 0.7131], ["O", 0.0874, 0.3746, 0.7044], ["Ba", 0.2041, 0.2622, 0.794], ["O", 0.7928, 0.5346, 0.6814], ["Ti", 0.2565, 0.4074, 0.8677], ["Ti", 0.282, 0.155, 0.8967], ["O", 0.6714, 0.9538, 0.7435], ["O", 0.5475, 0.5521, 0.6822], ["Ba", 0.4282, 0.8315, 0.8855], ["Ti", 0.6568, 0.1408, 0.9503], ["Ti", 0.4895, 0.557, 0.8245], ["O", 0.4864, 0.0019, 0.9631], ["Ti", 0.0452, 0.3744, 0.738], ["O", 0.658, 0.8656, 0.5999], ["O", 0.1878, 0.8443, 0.9653], ["Ba", 0.643, 0.5444, 0.6347], ["O", 0.8418, 0.8399, 0.9773], ["O", 0.8506, 0.1958, 0.5991], ["O", 0.0165, 0.5203, 0.7468], ["O", 0.4684, 0.316, 0.7721], ["O", 0.1042, 0.7646, 0.778], ["O", 0.0198, 0.9925, 0.5966], ["O", 0.2921, 0.369, 0.648], ["O", 0.6164, 0.4522, 0.7279], ["Ti", 0.3198, 0.4914, 0.6233], ["Ti", 0.6274, 0.491, 0.7647], ["Ba", 0.6465, 0.258, 0.6926], ["O", 0.0748, 0.7166, 0.6414], ["O", 0.679, 0.1451, 0.915], ["O", 0.4991, 0.0071, 0.5984], ["Ti", 0.3784, 0.0601, 0.8389], ["O", 0.7953, 0.1182, 0.9652], ["Ba", 0.7786, 0.5361, 0.9358], ["O", 0.3732, 0.1638, 0.7046], ["O", 0.8575, 0.335, 0.6479], ["O", 0.1451, 0.3022, 0.9614], ["O", 0.0392, 0.9372, 0.6462], ["O", 0.976, 0.1975, 0.7584], ["Ba", 0.0405, 0.5726, 0.6849], ["Ti", 0.4802, 0.8919, 0.745], ["O", 0.6811, 0.3074, 0.9628], ["Ti", 0.5838, 0.2326, 0.8957], ["Ti", 0.3879, 0.61, 0.7614], ["O", 0.1864, 0.2569, 0.8946], ["Ba", 0.7318, 0.411, 0.835], ["O", 0.2471, 0.0393, 0.8122], ["O", 0.4597, 0.492, 0.5991], ["O", 0.3487, 0.8905, 0.8427], ["O", 0.1629, 0.829, 0.5977], ["O", 0.2295, 0.4368, 0.7518], ["O", 0.7298, 0.403, 0.8919], ["Ba", 0.2805, 0.9668, 0.664], ["O", 0.0041, 0.5437, 0.9615], ["Ti", 0.18, 0.6822, 0.9496], ["O", 0.5534, 0.7253, 0.8374], ["Ti", 0.1451, 0.6502, 0.6171], ["O", 0.9827, 0.9508, 0.7877], ["O", 0.4477, 0.0433, 0.7592], ["O", 0.4563, 0.3037, 0.9039], ["Ti", 0.1368, 0.9402, 0.7845], ["O", 0.9508, 0.5386, 0.8064], ["Ba", 0.55, 0.7921, 0.6855], ["O", 0.6739, 0.3277, 0.5995], ["O", 0.268, 0.0814, 0.8648], ["O", 0.8232, 0.6564, 0.7621], ["O", 0.6345, 0.5576, 0.8068], ["O", 0.7246, 0.3968, 0.7754], ["Ti", 0.9361, 0.5832, 0.7729], ["O", 0.5209, 0.1897, 0.8142], ["Ti", 0.0172, 0.8468, 0.6157], ["Ti", 0.2968, 0.0122, 0.9435], ["O", 0.4216, 0.7817, 0.7768], ["O", 0.9907, 0.506, 0.5979], ["O", 0.1914, 0.5578, 0.6403], ["O", 0.8516, 0.6972, 0.6013], ["O", 0.162, 0.8882, 0.7112], ["Ti", 0.3141, 0.0233, 0.7278], ["O", 0.7674, 0.7774, 0.7038], ["O", 0.3195, 0.6529, 0.9625], ["O", 0.3586, 0.5343, 0.7987], ["O", 0.398, 0.4057, 0.8472], ["O", 0.4913, 0.9114, 0.6475], ["Ti", 0.5595, 0.2111, 0.7797], ["O", 0.3269, 0.6994, 0.598], ["O", 0.1452, 0.4088, 0.8433], ["O", 0.1727, 0.3702, 0.5992], ["O", 0.4041, 0.0596, 0.9138], ["Ba", 0.7191, 0.826, 0.7932], ["Ti", 0.7889, 0.1404, 0.7544], ["Ba", 0.3291, 0.3709, 0.7037], ["O", 0.3439, 0.1568, 0.9649], ["Ba", 0.036, 0.1666, 0.6329], ["O", 0.4007, 0.7096, 0.7292], ["Ti", 0.8445, 0.3404, 0.614], ["Ba", 0.2165, 0.6568, 0.8165], ["O", 0.8223, 0.2633, 0.7289], ["Ti", 0.6979, 0.5924, 0.7019], ["Ba", 0.9618, 0.9335, 0.7311]]}, "structure_after_r2scan": {"lattice_angstrom": [[9.567, 5.524, 0.0], [-9.567, 5.524, 0.0], [0.0, 0.0, 49.92]], "sites_fractional": [["Ga", 0.9991, 0.5003, 0.5594], ["Ga", 0.1679, 0.8362, 0.561], ["Ga", 0.0023, 0.0004, 0.561], ["Ga", 0.1676, 0.3394, 0.5628], ["Ga", 0.3335, 0.6703, 0.5609], ["Ga", 0.3327, 0.168, 0.5617], ["Ga", 0.4936, 0.5002, 0.563], ["Ga", 0.6676, 0.8362, 0.5635], ["Ga", 0.4983, 0.9981, 0.5612], ["Ga", 0.6662, 0.3345, 0.5604], ["Ga", 0.8344, 0.6716, 0.5638], ["Ga", 0.8343, 0.1661, 0.5611], ["N", 0.1656, 0.6676, 0.5486], ["N", 0.3334, 0.0014, 0.5485], ["N", 0.1683, 0.1718, 0.5496], ["N", 0.3317, 0.504, 0.5485], ["N", 0.5013, 0.8346, 0.5487], ["N", 0.5007, 0.3362, 0.5493], ["N", 0.6657, 0.6675, 0.5507], ["N", 0.8343, 0.0003, 0.5493], ["N", 0.6666, 0.167, 0.549], ["N", 0.8317, 0.5031, 0.5495], ["N", 0.9997, 0.8323, 0.5484], ["N", 0.9993, 0.334, 0.5484], ["Ga", 0.1671, 0.6672, 0.5096], ["Ga", 0.3333, 0.0003, 0.5098], ["Ga", 0.1671, 0.1678, 0.5104], ["Ga", 0.3331, 0.5003, 0.51], ["Ga", 0.5006, 0.8334, 0.51], ["Ga", 0.4998, 0.3341, 0.5102], ["Ga", 0.6665, 0.6669, 0.5111], ["Ga", 0.8331, 0.9995, 0.5102], ["Ga", 0.6666, 0.1665, 0.5099], ["Ga", 0.8329, 0.5012, 0.51], ["Ga", 0.9996, 0.8326, 0.5099], ["Ga", 0.0005, 0.3331, 0.5097], ["N", 0.0, 0.5, 0.4972], ["N", 0.1667, 0.8333, 0.4972], ["N", 0.0, 0.0, 0.4972], ["N", 0.1667, 0.3333, 0.4972], ["N", 0.3333, 0.6667, 0.4972], ["N", 0.3333, 0.1667, 0.4972], ["N", 0.5, 0.5, 0.4972], ["N", 0.6667, 0.8333, 0.4972], ["N", 0.5, 0.0, 0.4972], ["N", 0.6667, 0.3333, 0.4972], ["N", 0.8333, 0.6667, 0.4972], ["N", 0.8333, 0.1667, 0.4972], ["Ga", 0.0, 0.5, 0.458], ["Ga", 0.1667, 0.8333, 0.458], ["Ga", 0.0, 0.0, 0.458], ["Ga", 0.1667, 0.3333, 0.458], ["Ga", 0.3333, 0.6667, 0.458], ["Ga", 0.3333, 0.1667, 0.458], ["Ga", 0.5, 0.5, 0.458], ["Ga", 0.6667, 0.8333, 0.458], ["Ga", 0.5, 0.0, 0.458], ["Ga", 0.6667, 0.3333, 0.458], ["Ga", 0.8333, 0.6667, 0.458], ["Ga", 0.8333, 0.1667, 0.458], ["N", 0.1667, 0.6667, 0.4452], ["N", 0.3333, 1.0, 0.4452], ["N", 0.1667, 0.1667, 0.4452], ["N", 0.3333, 0.5, 0.4452], ["N", 0.5, 0.8333, 0.4452], ["N", 0.5, 0.3333, 0.4452], ["N", 0.6667, 0.6667, 0.4452], ["N", 0.8333, 1.0, 0.4452], ["N", 0.6667, 0.1667, 0.4452], ["N", 0.8333, 0.5, 0.4452], ["N", 0.0, 0.8333, 0.4452], ["N", 1.0, 0.3333, 0.4452], ["Ga", 0.1667, 0.6667, 0.406], ["Ga", 0.3333, 1.0, 0.406], ["Ga", 0.1667, 0.1667, 0.406], ["Ga", 0.3333, 0.5, 0.406], ["Ga", 0.5, 0.8333, 0.406], ["Ga", 0.5, 0.3333, 0.406], ["Ga", 0.6667, 0.6667, 0.406], ["Ga", 0.8333, 1.0, 0.406], ["Ga", 0.6667, 0.1667, 0.406], ["Ga", 0.8333, 0.5, 0.406], ["Ga", 0.0, 0.8333, 0.406], ["Ga", 1.0, 0.3333, 0.406], ["N", 0.0, 0.5, 0.3931], ["N", 0.1667, 0.8333, 0.3931], ["N", 0.0, 0.0, 0.3931], ["N", 0.1667, 0.3333, 0.3931], ["N", 0.3333, 0.6667, 0.3931], ["N", 0.3333, 0.1667, 0.3931], ["N", 0.5, 0.5, 0.3931], ["N", 0.6667, 0.8333, 0.3931], ["N", 0.5, 0.0, 0.3931], ["N", 0.6667, 0.3333, 0.3931], ["N", 0.8333, 0.6667, 0.3931], ["N", 0.8333, 0.1667, 0.3931], ["Ga", 0.0, 0.5, 0.3539], ["Ga", 0.1667, 0.8333, 0.3539], ["Ga", 0.0, 0.0, 0.3539], ["Ga", 0.1667, 0.3333, 0.3539], ["Ga", 0.3333, 0.6667, 0.3539], ["Ga", 0.3333, 0.1667, 0.3539], ["Ga", 0.5, 0.5, 0.3539], ["Ga", 0.6667, 0.8333, 0.3539], ["Ga", 0.5, 0.0, 0.3539], ["Ga", 0.6667, 0.3333, 0.3539], ["Ga", 0.8333, 0.6667, 0.3539], ["Ga", 0.8333, 0.1667, 0.3539], ["N", 0.1667, 0.6667, 0.3411], ["N", 0.3333, 1.0, 0.3411], ["N", 0.1667, 0.1667, 0.3411], ["N", 0.3333, 0.5, 0.3411], ["N", 0.5, 0.8333, 0.3411], ["N", 0.5, 0.3333, 0.3411], ["N", 0.6667, 0.6667, 0.3411], ["N", 0.8333, 1.0, 0.3411], ["N", 0.6667, 0.1667, 0.3411], ["N", 0.8333, 0.5, 0.3411], ["N", 0.0, 0.8333, 0.3411], ["N", 1.0, 0.3333, 0.3411], ["H", 0.3333, 1.0, 0.3207], ["H", 0.1667, 0.1667, 0.3207], ["H", 0.3333, 0.5, 0.3207], ["H", 0.5, 0.8333, 0.3207], ["H", 0.6667, 0.6667, 0.3207], ["H", 0.6667, 0.1667, 0.3207], ["H", 0.8333, 0.5, 0.3207], ["H", 0.0, 0.8333, 0.3207], ["H", 1.0, 0.3333, 0.3207], ["Ga", 0.9968, 0.5026, 0.0002], ["Ga", 0.1674, 0.8317, 0.0023], ["Ga", 0.9828, 0.9817, 0.0016], ["Ga", 0.1616, 0.3257, 0.9975], ["Ga", 0.3397, 0.6625, 0.9991], ["Ga", 0.3314, 0.1646, 0.001], ["Ga", 0.5215, 0.5066, 0.0015], ["Ga", 0.6872, 0.8426, 0.0011], ["Ga", 0.4965, 0.9972, 0.0009], ["Ga", 0.666, 0.3356, 0.9987], ["Ga", 0.8132, 0.6734, 0.9967], ["Ga", 0.8326, 0.1681, 0.0018], ["N", 0.172, 0.665, 0.0127], ["N", 0.3326, 0.9984, 0.0139], ["N", 0.1582, 0.1561, 0.0117], ["N", 0.3387, 0.4933, 0.0105], ["N", 0.5075, 0.8332, 0.0109], ["N", 0.4997, 0.3299, 0.0131], ["N", 0.6654, 0.6749, 0.0166], ["N", 0.837, 0.01, 0.0158], ["N", 0.6641, 0.1676, 0.013], ["N", 0.8301, 0.5054, 0.0113], ["N", 0.9981, 0.8235, 0.0131], ["N", 0.0004, 0.337, 0.0121], ["Ga", 0.1674, 0.6661, 0.0519], ["Ga", 0.3335, 0.0001, 0.0526], ["Ga", 0.165, 0.1653, 0.0514], ["Ga", 0.3341, 0.4987, 0.0508], ["Ga", 0.5016, 0.833, 0.0512], ["Ga", 0.5006, 0.3328, 0.0521], ["Ga", 0.6673, 0.6677, 0.0538], ["Ga", 0.8335, 0.001, 0.0536], ["Ga", 0.6663, 0.1673, 0.0519], ["Ga", 0.8325, 0.5017, 0.0509], ["Ga", 0.999, 0.8312, 0.052], ["Ga", 0.0005, 0.334, 0.0516], ["N", 0.0, 0.5, 0.0648], ["N", 0.1667, 0.8333, 0.0648], ["N", 0.0, 0.0, 0.0648], ["N", 0.1667, 0.3333, 0.0648], ["N", 0.3333, 0.6667, 0.0648], ["N", 0.3333, 0.1667, 0.0648], ["N", 0.5, 0.5, 0.0648], ["N", 0.6667, 0.8333, 0.0648], ["N", 0.5, 0.0, 0.0648], ["N", 0.6667, 0.3333, 0.0648], ["N", 0.8333, 0.6667, 0.0648], ["N", 0.8333, 0.1667, 0.0648], ["Ga", 0.0, 0.5, 0.1041], ["Ga", 0.1667, 0.8333, 0.1041], ["Ga", 0.0, 0.0, 0.1041], ["Ga", 0.1667, 0.3333, 0.1041], ["Ga", 0.3333, 0.6667, 0.1041], ["Ga", 0.3333, 0.1667, 0.1041], ["Ga", 0.5, 0.5, 0.1041], ["Ga", 0.6667, 0.8333, 0.1041], ["Ga", 0.5, 0.0, 0.1041], ["Ga", 0.6667, 0.3333, 0.1041], ["Ga", 0.8333, 0.6667, 0.1041], ["Ga", 0.8333, 0.1667, 0.1041], ["N", 0.1667, 0.6667, 0.1169], ["N", 0.3333, 1.0, 0.1169], ["N", 0.1667, 0.1667, 0.1169], ["N", 0.3333, 0.5, 0.1169], ["N", 0.5, 0.8333, 0.1169], ["N", 0.5, 0.3333, 0.1169], ["N", 0.6667, 0.6667, 0.1169], ["N", 0.8333, 1.0, 0.1169], ["N", 0.6667, 0.1667, 0.1169], ["N", 0.8333, 0.5, 0.1169], ["N", 0.0, 0.8333, 0.1169], ["N", 1.0, 0.3333, 0.1169], ["Ga", 0.1667, 0.6667, 0.1561], ["Ga", 0.3333, 1.0, 0.1561], ["Ga", 0.1667, 0.1667, 0.1561], ["Ga", 0.3333, 0.5, 0.1561], ["Ga", 0.5, 0.8333, 0.1561], ["Ga", 0.5, 0.3333, 0.1561], ["Ga", 0.6667, 0.6667, 0.1561], ["Ga", 0.8333, 1.0, 0.1561], ["Ga", 0.6667, 0.1667, 0.1561], ["Ga", 0.8333, 0.5, 0.1561], ["Ga", 0.0, 0.8333, 0.1561], ["Ga", 1.0, 0.3333, 0.1561], ["N", 0.0, 0.5, 0.1689], ["N", 0.1667, 0.8333, 0.1689], ["N", 0.0, 0.0, 0.1689], ["N", 0.1667, 0.3333, 0.1689], ["N", 0.3333, 0.6667, 0.1689], ["N", 0.3333, 0.1667, 0.1689], ["N", 0.5, 0.5, 0.1689], ["N", 0.6667, 0.8333, 0.1689], ["N", 0.5, 0.0, 0.1689], ["N", 0.6667, 0.3333, 0.1689], ["N", 0.8333, 0.6667, 0.1689], ["N", 0.8333, 0.1667, 0.1689], ["Ga", 0.0, 0.5, 0.2081], ["Ga", 0.1667, 0.8333, 0.2081], ["Ga", 0.0, 0.0, 0.2081], ["Ga", 0.1667, 0.3333, 0.2081], ["Ga", 0.3333, 0.6667, 0.2081], ["Ga", 0.3333, 0.1667, 0.2081], ["Ga", 0.5, 0.5, 0.2081], ["Ga", 0.6667, 0.8333, 0.2081], ["Ga", 0.5, 0.0, 0.2081], ["Ga", 0.6667, 0.3333, 0.2081], ["Ga", 0.8333, 0.6667, 0.2081], ["Ga", 0.8333, 0.1667, 0.2081], ["N", 0.1667, 0.6667, 0.2209], ["N", 0.3333, 1.0, 0.2209], ["N", 0.1667, 0.1667, 0.2209], ["N", 0.3333, 0.5, 0.2209], ["N", 0.5, 0.8333, 0.2209], ["N", 0.5, 0.3333, 0.2209], ["N", 0.6667, 0.6667, 0.2209], ["N", 0.8333, 1.0, 0.2209], ["N", 0.6667, 0.1667, 0.2209], ["N", 0.8333, 0.5, 0.2209], ["N", 0.0, 0.8333, 0.2209], ["N", 1.0, 0.3333, 0.2209], ["H", 0.3333, 1.0, 0.2414], ["H", 0.1667, 0.1667, 0.2414], ["H", 0.3333, 0.5, 0.2414], ["H", 0.5, 0.8333, 0.2414], ["H", 0.6667, 0.6667, 0.2414], ["H", 0.6667, 0.1667, 0.2414], ["H", 0.8333, 0.5, 0.2414], ["H", 0.0, 0.8333, 0.2414], ["H", 1.0, 0.3333, 0.2414], ["O", 0.1976, 0.0035, 0.7535], ["O", 0.5289, 0.5573, 0.7548], ["O", 0.5337, 0.1412, 0.8632], ["O", 0.4779, 0.6561, 0.6367], ["O", 0.4123, 0.5573, 0.8981], ["O", 0.1599, 0.0276, 0.9249], ["Ti", 0.5006, 0.1571, 0.6122], ["Ba", 0.3919, 0.4326, 0.9411], ["O", 0.3579, 0.1654, 0.598], ["Ti", 0.5011, 0.8145, 0.6187], ["O", 0.6917, 0.0966, 0.7792], ["O", 0.1595, 0.6786, 0.9168], ["Ba", 0.9837, 0.1255, 0.9312], ["O", 0.4983, 0.1832, 0.6463], ["O", 0.6427, 0.5459, 0.971], ["O", 0.4422, 0.9232, 0.7122], ["O", 0.0708, 0.3353, 0.6999], ["Ba", 0.1986, 0.2057, 0.785], ["O", 0.7783, 0.4949, 0.6789], ["Ti", 0.2988, 0.4278, 0.8746], ["Ti", 0.273, 0.1401, 0.896], ["O", 0.6632, 0.9007, 0.7399], ["O", 0.5343, 0.515, 0.6815], ["Ba", 0.3827, 0.7713, 0.888], ["Ti", 0.6567, 0.139, 0.9509], ["Ti", 0.4617, 0.5073, 0.8207], ["O", 0.4848, 0.0034, 0.9636], ["Ti", 0.0311, 0.3252, 0.7338], ["O", 0.6583, 0.8575, 0.5996], ["O", 0.1877, 0.8384, 0.9642], ["Ba", 0.6381, 0.5236, 0.6339], ["O", 0.8372, 0.8521, 0.9758], ["O", 0.8497, 0.1874, 0.5981], ["O", 0.0026, 0.4676, 0.7453], ["O", 0.458, 0.2565, 0.7688], ["O", 0.0912, 0.7145, 0.7761], ["O", 0.0173, 0.985, 0.5969], ["O", 0.2853, 0.3551, 0.6466], ["O", 0.6127, 0.4048, 0.7261], ["Ti", 0.3162, 0.4815, 0.6227], ["Ti", 0.6177, 0.4378, 0.7629], ["Ba", 0.6358, 0.2166, 0.6913], ["O", 0.063, 0.7002, 0.6409], ["O", 0.6766, 0.141, 0.9156], ["O", 0.497, 0.9987, 0.5984], ["Ti", 0.3646, 0.0291, 0.8395], ["O", 0.7986, 0.1216, 0.9655], ["Ba", 0.8092, 0.5292, 0.9318], ["O", 0.3578, 0.1171, 0.7039], ["O", 0.8581, 0.313, 0.647], ["O", 0.1468, 0.2997, 0.9618], ["O", 0.0384, 0.9291, 0.6466], ["O", 0.9697, 0.1447, 0.7532], ["Ba", 0.0344, 0.5507, 0.6847], ["Ti", 0.4734, 0.8475, 0.7449], ["O", 0.6815, 0.3074, 0.9618], ["Ti", 0.5762, 0.2164, 0.8953], ["Ti", 0.3714, 0.5588, 0.7586], ["O", 0.1918, 0.2559, 0.8953], ["Ba", 0.7172, 0.3753, 0.8334], ["O", 0.2343, 0.9905, 0.8115], ["O", 0.456, 0.4829, 0.5985], ["O", 0.3425, 0.8645, 0.845], ["O", 0.16, 0.8221, 0.598], ["O", 0.2188, 0.386, 0.7461], ["O", 0.7226, 0.3857, 0.8895], ["Ba", 0.2786, 0.9408, 0.6625], ["O", 0.0022, 0.5311, 0.9633], ["Ti", 0.1734, 0.6673, 0.9507], ["O", 0.5307, 0.6794, 0.8311], ["Ti", 0.1411, 0.641, 0.617], ["O", 0.9721, 0.9018, 0.7856], ["O", 0.4265, 0.9831, 0.7597], ["O", 0.4496, 0.2835, 0.9043], ["Ti", 0.1253, 0.8896, 0.7835], ["O", 0.9456, 0.4911, 0.8057], ["Ba", 0.5464, 0.762, 0.6857], ["O", 0.6726, 0.3196, 0.5995], ["O", 0.2512, 0.0563, 0.8648], ["O", 0.8089, 0.6028, 0.7617], ["O", 0.6054, 0.5007, 0.8034], ["O", 0.7142, 0.3459, 0.7752], ["Ti", 0.9249, 0.5303, 0.7724], ["O", 0.5116, 0.1407, 0.8133], ["Ti", 0.0126, 0.8384, 0.616], ["Ti", 0.2978, 0.0117, 0.9443], ["O", 0.4301, 0.7368, 0.776], ["O", 0.9883, 0.4973, 0.5975], ["O", 0.1909, 0.5514, 0.6402], ["O", 0.8476, 0.6886, 0.6011], ["O", 0.1567, 0.8373, 0.7092], ["Ti", 0.3068, 0.974, 0.7263], ["O", 0.7603, 0.7355, 0.7019], ["O", 0.3236, 0.6513, 0.9619], ["O", 0.3232, 0.475, 0.7955], ["O", 0.3874, 0.38, 0.8481], ["O", 0.5033, 0.9043, 0.6482], ["Ti", 0.5486, 0.1565, 0.7788], ["O", 0.3268, 0.6938, 0.5982], ["O", 0.2174, 0.5108, 0.8596], ["O", 0.1673, 0.3638, 0.5988], ["O", 0.3935, 0.0377, 0.9139], ["Ba", 0.7031, 0.774, 0.7898], ["Ti", 0.7811, 0.0865, 0.7507], ["Ba", 0.3136, 0.3262, 0.6996], ["O", 0.3495, 0.1656, 0.9643], ["Ba", 0.0276, 0.1576, 0.6334], ["O", 0.3795, 0.6691, 0.7283], ["Ti", 0.8437, 0.3301, 0.6135], ["Ba", 0.2255, 0.6414, 0.815], ["O", 0.8097, 0.2108, 0.7259], ["Ti", 0.6848, 0.5492, 0.7006], ["Ba", 0.9557, 0.8829, 0.7294]]}, "definitions": "The barrier for holes is the channel's valence edge less the insulator's, and that for electrons is the insulator's conduction edge less the channel's. By our own rule, the glass's valence edge passes over one filled level for every 20 anions, which in oxides usually puts it 0.2 to 0.7 eV under the highest, and with nitrogen can put it further. Its conduction edge passes over up to as many empty levels that are spread over fewer than ten atoms.", "run_times": ["r²SCAN and HSE06 on the channel's crystal (4 atoms): 11 s on 16 vCPUs (Intel Xeon).", "melt, quench and vibrations of the glass with PET-MAD, 6 runs (99 atoms): 2,505 to 2,643 s each on 4 vCPUs (AMD EPYC).", "r²SCAN relaxation of the glass in the DFT code, 6 runs (99 atoms): 275 to 1,051 s each on 16 vCPUs (Intel Xeon).", "levels of the glass in the DFT code, once with HSE06 and twice with dielectric-dependent PBE0, 6 runs (99 atoms): 404 to 877 s each on 16 vCPUs (Intel Xeon).", "melt and quench of the insulator on the channel with PET-MAD, 10 runs (281 atoms): 1,150 to 4,694 s each on 16 vCPUs (AMD EPYC).", "r²SCAN relaxation of the stack in the DFT code, 10 runs (371 atoms): 563 to 2,045 s each on 16 vCPUs (Intel Xeon)."]}